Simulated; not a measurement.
{"material": "amorphous SiO₂/largely crystalline HfO₂ with an oxide layer of 75% In and 25% Mg", "family": "dipole layers between amorphous silica and largely crystalline hafnia", "design": {"dopant": "Mg", "codopant": "In", "share": 75}, "added_cations_1e14_per_cm2": {"In": 5.44, "Mg": 1.81}, "method": "Learned potentials made this structure. NEP89 quenched the two films, and PET-MAD relaxed them, and then, with every mass set to 25 u, melted the middle of the stack at 5000 K, held it at 3200 K for 4.5 ps, cooled it to 1400 K in 9 ps and then to 100 K, and relaxed it. r²SCAN at 500 eV (PAW, Γ point, dipole correction) then relaxed it for up to 12 steps, towards 0.12 eV/Å. Atoms tagged 0 stayed where the potentials put them, and those tagged 2 moved as one body. The undoped stacks' and crystalline oxides' values were calculated beforehand in the DFT code, with the same PAW files. A threshold shift is the vacuum step of a blank, which is the same stack with a layer of HfO₂, less this stack's.", "check_against_measurements": "This method missed its check: for six elements, differences between mean shifts were 0.32 V off, where 0.25 was allowed and predicting no change gives 0.44. That supports a large change's direction, and not its size. The other quantities are unchecked. No measured shift was compared for In.", "limits": "There is no silicon channel, gate metal or fixed charge, and the layer was put at the interface by hand. The potentials have no explicit long-range electrostatics. PET-MAD's energies favour large dipoles more than r²SCAN's do, so it probably exaggerates differences between layers. The slab's free faces can set its gap. The melt's height is fixed by an assumed volume for each oxide, which the added thickness mostly repeats.", "note": "This is one small glass. Its step scatters from glass to glass by 0.6 to 1.2 V, depending on the layer, so only the mean of many is a prediction. A state's shares are as the DFT code divides it among the atoms, and another division would give other shares.", "zero_of_the_shifts": "The blank only adds HfO₂ to HfO₂, which should shift nothing, yet its vacuum step lies 0.26 ± 0.05 V from that of the stack with no layer, for an unknown cause. So the zero of these shifts is unsure by about that much, and those from the blank were mostly more negative than the measured ones.", "threshold_shift_of_all_cells_V": {"mean": -0.276, "standard_error": 0.065, "cells": 128, "mean_from_the_stack_with_no_layer": -0.012}, "r2SCAN": {"vacuum_step_hafnia_less_silica_eV": -0.701, "slab_gap_eV": 3.34, "highest_filled_state_shares": {"O": 0.95, "Si": 0.0, "Hf": 0.0, "In": 0.04, "Mg": 0.0}, "lowest_empty_state_shares": {"O": 0.56, "Si": 0.03, "Hf": 0.06, "In": 0.33, "Mg": 0.01}, "threshold_shift_V": -0.668, "largest_force_left_eV_per_angstrom": 0.111, "dopants": {"In": {"effective_coordination_number": 4.93, "oxygen_bond_angstrom": 2.141, "share_of_its_oxygens_on_Si": 0.43, "share_of_its_oxygens_on_Hf": 0.65}, "Mg": {"effective_coordination_number": 5.2, "oxygen_bond_angstrom": 2.083, "share_of_its_oxygens_on_Si": 0.3, "share_of_its_oxygens_on_Hf": 1.0}}, "Si_O_Si_bridges": 40, "oxygens_on_one_Si": 16, "O_O_bonds": 0}, "structure_from_the_learned_potentials": {"cell_angstrom": [10.5, 10.5, 29.0], "elements": "O O Si O O O O Si Si O O Si O O O Si O O Si Si Si O O Si O O O Si O O Si Si O O O O O Si Si O O O Si Si O O Si O O Si O O O O O O O O O Si O Si Si O O O O Si Si O O Si Hf O O O Hf Hf O O O Hf O Hf O Hf Hf O O Hf Hf O O O O Hf O O O O Hf Hf O Hf Hf O O O O O O O O O Hf Hf Hf Hf O O O O O Hf O O Hf O O O O Hf O O O Hf Hf O O O Hf O O O O O O In Mg O In O O In O O O O In Mg In O In", "tags": "1000101110101100011011011111001100111011010100010001010111100101000010001122121211112122222221222112121221121122111212221221111111121222112212211111111111111111111", "positions_angstrom": [[9.924, 9.553, 12.11], [0.514, 7.755, 8.227], [7.578, 5.099, 6.265], [5.448, 2.96, 7.62], [0.356, 1.297, 12.997], [6.96, 9.418, 6.048], [8.602, 6.0, 11.879], [1.133, 6.053, 14.423], [2.83, 0.411, 9.791], [1.35, 4.02, 5.681], [1.373, 9.624, 13.932], [0.034, 3.964, 6.665], [1.483, 1.12, 10.405], [5.573, 0.33, 17.874], [3.249, 5.728, 5.911], [6.077, 6.374, 8.519], [7.47, 6.648, 5.692], [9.447, 6.057, 9.531], [1.238, 1.948, 11.777], [3.808, 7.034, 6.675], [6.098, 2.974, 10.765], [0.523, 3.344, 11.435], [5.039, 7.69, 5.846], [8.427, 9.358, 11.51], [5.369, 2.355, 16.213], [7.882, 0.204, 10.814], [7.291, 2.44, 9.77], [7.414, 3.366, 13.435], [6.71, 7.757, 7.952], [0.316, 5.029, 7.857], [7.848, 0.956, 9.403], [2.081, 8.702, 15.073], [4.504, 6.445, 8.049], [2.979, 3.756, 7.752], [9.265, 10.201, 14.612], [5.328, 1.791, 11.557], [7.509, 1.778, 13.668], [4.164, 3.02, 8.576], [8.214, 6.614, 10.421], [8.39, 8.218, 10.399], [4.05, 3.232, 5.428], [1.279, 5.993, 10.305], [5.555, 2.891, 6.013], [10.445, 10.266, 13.478], [9.461, 0.794, 8.859], [3.743, 1.508, 8.985], [9.966, 0.881, 7.33], [3.623, 10.437, 11.157], [0.534, 10.145, 7.017], [2.902, 4.169, 6.161], [2.411, 9.718, 8.756], [6.642, 6.273, 10.045], [6.595, 4.036, 5.501], [6.891, 3.776, 11.926], [0.008, 2.388, 7.053], [6.338, 9.875, 15.801], [6.329, 4.046, 14.431], [5.245, 5.078, 16.548], [3.718, 4.023, 14.76], [0.559, 6.25, 8.868], [9.084, 4.483, 6.1], [4.148, 1.003, 12.312], [1.488, 8.949, 7.671], [4.877, 3.706, 9.912], [8.576, 0.774, 6.52], [6.12, 1.372, 5.838], [6.996, 5.216, 7.801], [7.029, 0.372, 6.774], [5.109, 3.821, 15.502], [2.605, 8.134, 6.785], [6.599, 0.377, 8.398], [6.583, 7.89, 6.328], [1.658, 1.906, 17.725], [2.912, 9.047, 19.905], [6.416, 5.595, 23.564], [1.497, 0.347, 21.758], [4.067, 3.804, 19.471], [2.608, 9.094, 22.039], [0.946, 5.46, 15.898], [9.274, 3.845, 21.559], [3.617, 9.087, 15.507], [4.435, 0.473, 16.129], [5.979, 7.465, 17.733], [9.231, 3.74, 19.437], [3.974, 2.097, 23.528], [1.606, 8.995, 18.358], [0.022, 0.344, 23.145], [4.027, 0.348, 21.564], [9.222, 2.096, 23.519], [2.611, 2.097, 22.048], [7.858, 5.594, 22.036], [9.221, 5.6, 23.515], [6.417, 9.09, 23.564], [3.279, 7.276, 17.688], [1.165, 2.095, 23.572], [5.272, 0.341, 23.148], [4.024, 3.844, 21.564], [0.716, 7.189, 18.626], [2.69, 1.438, 15.815], [6.743, 3.842, 21.757], [4.423, 7.246, 19.4], [5.271, 7.342, 23.142], [5.4, 5.402, 19.317], [5.272, 3.843, 23.149], [7.86, 2.094, 22.041], [7.958, 3.59, 17.809], [10.31, 6.579, 13.624], [1.494, 3.845, 21.758], [2.9, 5.624, 19.903], [6.23, 7.253, 14.422], [9.272, 7.344, 21.552], [6.744, 0.343, 21.754], [8.331, 5.718, 19.726], [5.41, 9.067, 19.622], [6.979, 10.428, 14.066], [0.019, 3.845, 23.147], [6.915, 9.26, 18.142], [2.608, 5.596, 22.042], [1.164, 5.597, 23.566], [9.276, 0.348, 21.557], [8.042, 9.142, 19.909], [4.022, 7.342, 21.558], [6.417, 2.091, 23.568], [4.302, 0.409, 19.502], [0.114, 2.199, 19.194], [0.115, 9.248, 19.768], [9.521, 0.47, 19.398], [8.12, 2.015, 19.947], [2.821, 1.982, 19.879], [2.317, 7.18, 14.476], [0.502, 2.701, 16.13], [0.019, 7.344, 23.139], [8.256, 0.384, 17.795], [1.491, 7.345, 21.747], [3.974, 9.092, 23.514], [7.858, 9.093, 22.034], [0.095, 5.248, 11.845], [5.337, 2.276, 19.388], [6.742, 7.344, 21.746], [1.166, 9.091, 23.564], [9.417, 7.557, 19.384], [9.223, 9.095, 23.509], [3.972, 5.597, 23.519], [2.787, 3.682, 17.874], [4.834, 0.459, 13.701], [10.482, 4.638, 18.246], [3.058, 0.216, 17.874], [7.965, 6.228, 14.132], [6.85, 1.944, 18.108], [1.431, 4.775, 13.408], [4.842, 7.193, 15.901], [7.421, 9.069, 12.73], [8.793, 4.17, 13.808], [2.0, 2.994, 14.624], [0.442, 0.171, 17.776], [8.705, 8.257, 17.627], [1.056, 8.694, 16.312], [2.763, 1.983, 12.56], [6.955, 5.516, 17.79], [9.661, 9.709, 16.517], [9.625, 4.237, 16.283], [8.316, 5.787, 16.163], [1.822, 5.592, 17.902]]}, "structure_after_r2SCAN": {"cell_angstrom": [10.5, 10.5, 29.0], "elements": "O O Si O O O O Si Si O O Si O O O Si O O Si Si Si O O Si O O O Si O O Si Si O O O O O Si Si O O O Si Si O O Si O O Si O O O O O O O O O Si O Si Si O O O O Si Si O O Si Hf O O O Hf Hf O O O Hf O Hf O Hf Hf O O Hf Hf O O O O Hf O O O O Hf Hf O Hf Hf O O O O O O O O O Hf Hf Hf Hf O O O O O Hf O O Hf O O O O Hf O O O Hf Hf O O O Hf O O O O O O In Mg O In O O In O O O O In Mg In O In", "tags": "1000101110101100011011011111001100111011010100010001010111100101000010001122121211112122222221222112121221121122111212221221111111121222112212211111111111111111111", "positions_angstrom": [[10.048, 9.646, 11.764], [0.514, 7.755, 8.227], [7.578, 5.099, 6.265], [5.448, 2.96, 7.62], [0.335, 1.48, 12.678], [6.96, 9.418, 6.048], [8.488, 6.296, 11.925], [1.44, 6.396, 13.97], [2.832, 0.413, 9.76], [1.35, 4.02, 5.681], [1.52, 9.873, 13.5], [0.034, 3.964, 6.665], [1.489, 1.164, 10.264], [5.7, 0.69, 17.413], [3.249, 5.728, 5.911], [6.077, 6.374, 8.519], [7.47, 6.648, 5.692], [9.482, 6.01, 9.689], [1.307, 2.122, 11.555], [3.808, 7.034, 6.675], [6.192, 3.082, 10.61], [0.696, 3.53, 11.174], [5.039, 7.69, 5.846], [8.518, 9.369, 11.334], [5.703, 2.656, 15.756], [7.826, 0.242, 10.808], [7.364, 2.496, 9.619], [7.806, 3.577, 13.096], [6.71, 7.757, 7.952], [0.316, 5.029, 7.857], [7.852, 0.975, 9.373], [2.218, 9.042, 14.697], [4.504, 6.445, 8.049], [2.979, 3.756, 7.752], [9.371, 10.388, 14.222], [5.443, 1.878, 11.377], [7.703, 2.01, 13.406], [4.164, 3.02, 8.576], [8.175, 6.704, 10.398], [8.388, 8.289, 10.164], [4.05, 3.232, 5.428], [1.379, 6.065, 10.211], [5.555, 2.891, 6.013], [10.55, 10.439, 13.096], [9.461, 0.794, 8.859], [3.743, 1.508, 8.985], [9.966, 0.881, 7.33], [3.672, 10.5, 11.106], [0.534, 10.145, 7.017], [2.902, 4.169, 6.161], [2.411, 9.718, 8.756], [6.625, 6.306, 10.04], [6.595, 4.036, 5.501], [7.067, 3.929, 11.663], [0.008, 2.388, 7.053], [6.594, 10.103, 15.441], [6.855, 4.426, 14.146], [5.419, 5.342, 16.108], [4.206, 4.165, 14.082], [0.559, 6.25, 8.868], [9.084, 4.483, 6.1], [4.212, 1.169, 12.134], [1.488, 8.949, 7.671], [4.914, 3.796, 9.836], [8.576, 0.774, 6.52], [6.12, 1.372, 5.838], [6.996, 5.216, 7.801], [7.029, 0.372, 6.774], [5.471, 4.108, 15.036], [2.605, 8.134, 6.785], [6.599, 0.377, 8.398], [6.583, 7.89, 6.328], [1.789, 2.293, 17.324], [3.032, 9.412, 19.438], [6.516, 5.989, 23.077], [1.598, 0.741, 21.271], [4.207, 4.202, 18.984], [2.708, 9.488, 21.553], [1.156, 5.842, 15.45], [9.374, 4.239, 21.072], [3.686, 9.509, 15.198], [4.578, 0.83, 15.694], [6.068, 7.806, 17.259], [9.318, 4.123, 18.94], [4.074, 2.491, 23.041], [1.711, 9.395, 17.922], [0.122, 0.737, 22.658], [4.128, 0.741, 21.077], [9.323, 2.49, 23.032], [2.711, 2.49, 21.562], [7.958, 5.988, 21.549], [9.321, 5.993, 23.028], [6.518, 9.484, 23.078], [3.364, 7.624, 17.255], [1.265, 2.489, 23.085], [5.373, 0.735, 22.662], [4.125, 4.238, 21.078], [0.835, 7.583, 18.213], [2.905, 1.866, 15.444], [6.844, 4.236, 21.27], [4.542, 7.633, 18.968], [5.372, 7.736, 22.655], [5.515, 5.798, 18.866], [5.372, 4.237, 22.663], [7.96, 2.488, 21.555], [8.092, 3.99, 17.277], [10.708, 6.929, 13.093], [1.595, 4.239, 21.272], [2.997, 6.005, 19.432], [5.765, 7.482, 13.915], [9.372, 7.737, 21.066], [6.844, 0.737, 21.268], [8.415, 6.109, 19.247], [5.528, 9.441, 19.144], [7.168, 10.635, 13.722], [0.12, 4.238, 22.661], [7.018, 9.607, 17.646], [2.708, 5.99, 21.555], [1.264, 5.991, 23.079], [9.376, 0.742, 21.07], [8.16, 9.535, 19.425], [4.122, 7.736, 21.071], [6.517, 2.485, 23.081], [4.43, 0.798, 19.033], [0.212, 2.612, 18.723], [0.219, 9.652, 19.3], [9.616, 0.866, 18.92], [8.215, 2.409, 19.443], [2.928, 2.387, 19.387], [2.615, 7.521, 14.159], [0.709, 3.123, 15.714], [0.12, 7.738, 22.653], [8.383, 0.733, 17.312], [1.591, 7.739, 21.261], [4.075, 9.486, 23.028], [7.958, 9.487, 21.547], [0.063, 5.366, 11.734], [5.448, 2.664, 18.868], [6.842, 7.738, 21.26], [1.266, 9.485, 23.078], [9.532, 7.94, 18.932], [9.324, 9.489, 23.023], [4.073, 5.991, 23.033], [2.919, 4.091, 17.387], [4.961, 0.695, 13.508], [10.53, 5.074, 17.741], [3.166, 0.588, 17.455], [7.561, 6.658, 13.789], [6.969, 2.33, 17.536], [1.731, 5.051, 13.061], [4.691, 7.447, 15.573], [7.637, 9.001, 12.642], [9.286, 4.237, 13.275], [2.315, 3.454, 14.304], [0.563, 0.568, 17.315], [8.802, 8.571, 17.168], [1.145, 9.022, 15.89], [2.841, 2.146, 12.32], [7.11, 5.917, 17.318], [9.771, 10.025, 16.115], [9.792, 4.651, 15.733], [8.441, 6.211, 15.595], [1.893, 5.961, 17.496]]}, "run_times": ["melt and quench of 2 cells with the learned potential PET-MAD, 64 runs (163 atoms): 2,043 to 5,865 s each on 4 vCPUs (AMD EPYC, Intel Xeon).", "r²SCAN relaxation, 128 runs (163 atoms): 87 to 713 s each on 16 vCPUs (AMD EPYC, Intel Xeon).", "HSE06 single point, 4 runs (163 atoms): 634 to 851 s each on 16 vCPUs (AMD EPYC, Intel Xeon)."]}